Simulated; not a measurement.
{"formula": "LaMg2AuGe", "space_group": "I4mm", "property": "optical response and colour of a metal", "method": {"name": "r²SCAN", "program": "dft", "known_error": "In our tests on 21 metals, its reflectance near 633 nm missed the measured one by 4 percentage points in the median, but by 19 to 28 in copper, TiN and AuAl₂, and in an earlier test by 38 in VN."}, "notes": ["The spectrum is that of independent particles, without local fields or spin–orbit coupling. The free electrons' damping isn't calculated, but taken as 0.1 eV. The transitions between bands are smeared by 0.1 eV, and their lifetimes, which would smooth peaks and dips, are left out.", "A reflectance is a flat surface's at normal incidence, and the colour is that of its mirror reflection in daylight. They and ε are means over polarisations. The film is free-standing and has that mean ε, and the sunlight is AM1.5G. The sphere is far smaller than the wavelength, and a value for a range is a mean over photon energy. The dip is the lowest clear local minimum from 390 to 750 nm, and its place is only rough.", "r²SCAN puts the filled d bands of Au too high, so any transitions from them begin too low, in a true metal by some tenths of an eV. r²SCAN misplaces the f levels of La, so the transitions from or to them are unreliable.", "The lowest plasmon is taken as the first energy at which ε₁ rises through zero with an ε₂ under 2, or under 5 if that zero is sharp. The strongest peak of energy loss can lie far higher. Over 8 eV ε₁ often grazes zero, so the plasmon can be many eV wide, and another zero could have counted. Its energy hasn't been tested against measurement."], "values": {"unscreened_plasma_energy_of_free_electrons_eV": 3.38, "least_unscreened_plasma_energy_over_polarisations_eV": 1.61, "polarisation_of_plasmon_and_onset": "across c", "lowest_plasmon_eV": 11.67, "interband_onset_eV": null, "reflectance_percent": {"450 nm": 55, "550 nm": 56, "633 nm": 61, "650 nm": 61}, "permittivity_at_633_nm": {"ε1": -5.3, "ε2": 27}, "dip_in_reflectance": {"wavelength_nm": 510, "reflectance_percent": 50}, "interband_ε2": {"0.5 eV": 15, "0.75 eV": 11, "1 eV": 38, "1.25 eV": 25, "1.5 eV": 27, "2 eV": 26, "3 eV": 12, "5 eV": 7.2}, "plasmonic_quality_−ε1/ε2_at_633_nm": 0.19, "colour_CIELAB": {"L*": 80, "a*": 6, "b*": 2, "C*": 6}, "sunlight_absorbed_by_an_opaque_piece_percent": 44, "daylight_through_a_10_nm_film_percent": 25, "width_of_hyperbolic_range_eV": 0.36, "absorption_of_a_small_sphere_in_water_um2_per_um3": {"400 to 700 nm": 16, "700 to 1350 nm": 4.4}, "mean_interband_ε2_from_800_to_2500_nm": 23}, "structure": {"cell": {"a": 4.348, "c": 11.997}, "sites": [["La", "2a", 0, 0, 0], ["Mg", "4b", 0, 0.5, 0.237], ["Au", "2a", 0, 0, 0.3708], ["Ge", "2a", 0, 0, 0.5875]], "relaxed_in": "r²SCAN", "starting_structure": "a calculated one from the Open Quantum Materials Database"}, "ground_state": {"method": "r²SCAN", "program": "dft", "energy_above_hull_meV_per_atom": 0, "magnetic_order": "none"}, "notes_on_the_results": {"notes": ["The free electrons' plasma energy is 3.38 eV (4.0 across c and 1.6 along c). The plasmon is given for light polarised across c, where the crystal conducts best. That polarisation's ε₁ first rises through zero at 0.77 eV, but with an ε₂ of 12 that is too damped to count as a plasmon. The lowest zero that is sharp, or has little loss, is the plasmon at 11.67 eV.", "Up to 8 eV, the mean ε₂ of the transitions between bands has local peaks of 38 at 1.0 eV and 32 at 1.7 eV. For light polarised across c, the ε₂ of the transitions between bands is already over 1 at 0.3 eV, the lowest energy that is looked at, so no onset is given. A clear window, in which it stays under 1 just above the plasmon, is looked for only where the plasmon lies under 5 eV.", "At 633 nm, by axis, ε is −1.8 + 23i across c and −12 + 36i along c. Depending on the polarisation, it reflects 58% across c and 69% along c, a contrast of 11 points.", "The absorption of a small sphere of it in water has no strong, clear peak between 0.5 and 5 eV, but rises to 66 μm² per μm³ by 5 eV. The sphere's plasmon needs ε₁ near −3.5 and a small ε₂.", "From 0.31 eV to 0.67 eV the crystal is hyperbolic: ε₁ is negative for one polarisation and positive for another, and in both larger in size than ε₂. The loss matters least at 0.52 eV, where ε is −42 + 25i across c and 36 + 14i along c. Its lower end is set by the positive ε₁, and just beyond it ε is 22 + 23i along c. Its upper end is set by the negative ε₁, and just beyond it ε is −12 + 12i across c."]}, "run_times": {"this_property": ["r²SCAN single point with independent-particle optics (5 atoms, 512 k-points, 45 empty bands): 5.0 min on 4 vCPUs (AMD EPYC)."]}}